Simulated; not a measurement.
{"formula": "Al2CrO5", "space_group": "Cmcm", "property": "refractive index and optical absorption", "method": {"name": "r²SCAN+U by independent particles, moved to HSE06's gap, without excitons, local fields, phonons or spin–orbit coupling", "program": "dft", "known_error": "We have no test on magnets, and in our tests on 54 other crystals with direct gaps over 1.2 eV, it missed the refractive index measured below the gap by 3% on average."}, "notes": ["The onsets share the error of HSE06's gap. In our tests on 44 magnetic insulators of 3d metals, HSE06 missed the measured gap, mostly an edge of absorption, by 0.7 eV on average, and was usually too wide.", "The remaining notes are on the crystal's structure and ground state.", "In our tests on oxides, the gap in r²SCAN with a U missed measured ones by 0.5 eV on average, and was about as often too wide as too narrow.", "r²SCAN+U can choose the wrong magnetic order, or give one to a crystal that really has none."], "caution": "Some of these results are doubtful; see the notes after them.", "values": {"refractive_index_at_long_wavelengths": 2.01, "electronic_permittivity": 4.06, "refractive_index_at_589_nm": 2.12, "refractive_index_at_589_nm_by_polarisation": {"along a": 1.99, "along b": 2.07, "along c": 2.29}, "birefringence_at_long_wavelengths": 0.191, "birefringence_at_589_nm": 0.301, "abbe_number": null, "onset_of_direct_absorption_at_1_per_μm_eV": 2.66, "onset_above_band_gap_eV": 0.11, "onset_of_direct_absorption_at_10_per_μm_eV": 2.72, "direct_absorption_at_589_nm_per_μm": 0, "efficiency_of_an_ideal_solar_cell_0.5_μm_thick_by_direct_absorption_percent": 8.4}, "structure": {"cell": {"a": 3.562, "b": 9.333, "c": 9.478}, "sites": [["Al", "8f", 0, 0.1403, 0.0596], ["Cr", "4c", 0, 0.816, 0.25], ["O", "4c", 0, 0.2383, 0.25], ["O", "8f", 0, 0.0476, 0.6163], ["O", "8f", 0, 0.3122, 0.5716]], "relaxed_in": "r²SCAN+U (U = 1 eV on Cr)", "starting_structure": "a calculated one from the Alexandria database"}, "ground_state": {"method": "r²SCAN+U", "program": "dft", "energy_above_hull_meV_per_atom": 62, "magnetic_order": "antiferromagnetic"}, "notes_on_the_results": {"notes": ["Every transition is moved up by 1.53 eV, which makes the least direct gap 2.66 eV, as in HSE06. The band gap in HSE06 is 2.55 eV, and without phonons nothing is absorbed between the two.", "The transition across r²SCAN+U's least direct gap is weak: its Kane energy 2|p|²/m is 0.13 eV, as a mean over polarisations (0.00 along a, 0.00 along b and 0.38 along c). No transition at that point up to 3.0 eV higher has a mean Kane energy of 1 eV. But absorption is strong just above that gap, so the transition across the least direct gap doesn't describe the edge.", "Some polarisation reaches 1 per μm at 2.66 eV, and at 2.91 eV all of them do, a spread of 0.24 eV. By axis, it is first reached at 2.90 eV along a, 2.86 eV along b and 2.66 eV along c.", "Up to 10 eV, the mean ε₂, smoothed by 0.1 eV, has peaks of 1.7 at 2.8 eV, 1.8 at 4.2 eV, 4.9 at 7.0 eV and 3.9 at 8.1 eV.", "The mean index rises by 0.1874 from 656 to 486 nm, for an Abbe number of 6.0, which doesn't count, since the crystal absorbs at or near those wavelengths.", "Sunlight (AM1.5G) offers 5.6 mA/cm² above the band gap of 2.55 eV, of which a film 500 nm thick on a mirror, with no reflection at its front, absorbs 4.1 by direct transitions. With only the radiative loss of a perfect absorber with that gap, a film's efficiency would be 8.4%. That is as uncertain as the absorption near the edge.", "The shift exceeds the gap that it corrects, so the strength of the absorption near the edge is uncertain. Where that absorption is strong, the index is uncertain too, even at long wavelengths. In a magnet one shift for all transitions is crude, and those within an ion's own shell, which colour many such crystals, are missing.", "The order of its spins splits polarisations that the given structure makes alike, so the spread of the onsets is unsure, and the birefringence may owe something to that order.", "The remaining notes are on the crystal's structure and ground state.", "Another structure of this formula, one from the Materials Project in space group C2/c, lies 12 meV per atom below the crystal."]}, "run_times": {"this_property": ["HSE06 single point with band energies (32 atoms, 24 k-points, bands at 4 k-points, spin-polarised): 54 s on 16 vCPUs (AMD EPYC).", "r²SCAN+U single point with independent-particle optics (32 atoms, 144 k-points, 72-point k-mesh for the optics, 197 bands, k·p interpolation between the k-points, spin-polarised): 89 s on 16 vCPUs (AMD EPYC).", "r²SCAN+U single point with independent-particle optics (32 atoms, 144 k-points, 1 k-point for the optics, 59 empty bands, spin-polarised): 39 s on 16 vCPUs (AMD EPYC).", "Together these used 49 vCPU-minutes."]}}